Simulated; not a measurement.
{"formula": "CaGeO3", "space_group": "P-1", "property": "point defect", "of": {"defect": "Cl on O's site", "site": ["O", "2i", 0.2252, 0.6373, 0.538]}, "method": {"name": "HSE06 supercell at one k-point, with the atoms relaxed from where r²SCAN left them after a search in PBEsol, and corrected for its size, with r²SCAN's changes of energy in a larger supercell of 150 atoms", "program": "VASP 6.6.1, with our DFT code for the band gap and the permittivities, and pydefect 0.10.1 for the correction", "known_error": "Twenty donors' levels were 0.13 eV from measured ones on average, but the eight deeper than 0.1 eV were 0.3 off and the worst 1.2; those tests had no larger supercell and no relaxation in the hybrid."}, "notes": ["Only the nearest neighbours are listed, so longer bonds may be left out. An element's sites are numbered in the order in which the structure lists them.", "The remaining notes are on the crystal's structure and ground state.", "A real form can lie above another if it is made at high pressure or temperature. DFT can also misrank two forms, as r²SCAN puts rutile above anatase, and hcp Co above bcc.", "The gap in r²SCAN is typically 20 to 30% too narrow, by our tests."], "caution": "Some of these results are doubtful; see the notes after them.", "values": {"host_band_gap_eV": 5.49, "stable_charges": [1, -1], "transition_levels": [{"charges": "+1/-1", "above_valence_band_eV": 3.78, "below_conduction_band_eV": 1.71}]}, "structure": {"cell": {"a": 7.301, "b": 7.543, "c": 8.135, "alpha": 103.48, "beta": 94.69, "gamma": 90.11}, "sites": [["Ca", "2i", 0.0305, 0.2536, 0.0124], ["Ca", "2i", 0.2586, 0.9268, 0.7078], ["Ca", "2i", 0.2613, 0.426, 0.7084], ["Ge", "2i", 0.2221, 0.5558, 0.3223], ["Ge", "2i", 0.2251, 0.1063, 0.3184], ["Ge", "2i", 0.4466, 0.7738, 0.0945], ["O", "2i", 0.026, 0.5735, 0.192], ["O", "2i", 0.0278, 0.0239, 0.1883], ["O", "2i", 0.2252, 0.6373, 0.538], ["O", "2i", 0.2304, 0.1267, 0.5321], ["O", "2i", 0.2594, 0.3197, 0.2707], ["O", "2i", 0.2892, 0.7257, 0.9194], ["O", "2i", 0.3165, 0.2292, 0.904], ["O", "2i", 0.4186, 0.6296, 0.2387], ["O", "2i", 0.421, 0.9969, 0.2261]], "relaxed_in": "r²SCAN", "starting_structure": "a measured one from the Crystallography Open Database"}, "ground_state": {"method": "r²SCAN", "program": "our DFT code", "energy_above_hull_meV_per_atom": 12, "magnetic_order": "none"}, "notes_on_the_results": {"notes": ["Charges from +1 to −1 were calculated, in a supercell of 60 atoms whose images lie 9.7 Å apart. There, at one mean-value k-point, away from Γ, VASP relaxed 36 defect structures with PBEsol, and then, with r²SCAN, the best at each charge that the defect held. A relaxation stops, often at its first step in the second functional, once it is predicted to gain under 4 meV more in the first or 8 meV in the second, and that gain is counted. One that runs out of steps may have up to 50 meV left. The size correction (after Kumagai and Oba) uses a static permittivity of 7.3 to 8.2 by axis. Each of three sites of O had its own search through the charges. The numbers here are for the site O3, on which the defect costs least in r²SCAN, to within 0.05 eV, at a charge of −1. Of the nine sites that O has, only three were calculated.", "VASP then relaxed the perfect cell and three of the defect's structures in HSE06, on the same lattice. The perfect cell's atoms moved by up to 0.02 Å, which gained 0.04 eV, and the defect's structures were given the same moves beforehand. The valence-band top is the perfect cell's highest level, moved by r²SCAN's step from its k-point to the true top. The gap of 5.49 eV is HSE06's by our DFT code on r²SCAN's structure, plus the 0.07 eV by which relaxing widened it at the cell's k-point.", "With r²SCAN, VASP also relaxed the states that are stable or nearly so in a larger supercell, of 150 atoms whose images lie 12.3 Å apart, and corrected them likewise. That changed their energies by +0.01 eV at +1, +0.09 eV at 0 and +0.10 eV at −1. HSE06 wasn't run in that cell, and its energies at those charges are given the same changes.", "As the Fermi level rises through the gap, the defect's charge goes from +1 to −1. (+1/−1) lies 3.78 eV above the valence-band top and 1.71 eV below the conduction-band bottom. It takes more than one electron at once (negative U), and there the charge 0 lies 0.23 eV higher.", "Counting from the valence-band top, the study from r²SCAN's energies, in HSE06's gap of 5.42 eV on r²SCAN's structure, has (+1/−1) at 3.63 eV.", "At a charge of +1, it has 1 Ge at 2.22 Å and 2 Ca at 2.65 to 2.89 Å, where O had 1 Ge at 1.71 Å and 2 Ca at 2.30 to 2.35 Å, and lies 0.8 Å off the site, and one O atom has moved 0.8 Å off its site. At a charge of −1, it has 3 Ca at 2.68 to 2.88 Å, 3 Ge at 2.71 to 2.87 Å and 8 O at 2.88 to 3.15 Å, where O had 1 Ge at 1.71 Å, 2 Ca at 2.30 to 2.35 Å and 3 O at 2.85 to 3.04 Å, and lies 1.4 Å off the site, and 2 O atoms have moved 0.8 to 0.9 Å off their sites.", "The defect's own relaxation in HSE06 gained 0.02 eV at +1, 0.02 eV at 0 and 0.04 eV at −1.", "The following capture's numbers are only for information, and aren't settled, since one of its two states isn't counted as stable. At a charge of −1 the defect can capture a hole from the valence-band top, which frees 3.55 eV. The atoms then move, by 4.3 amu^½ Å in mass-weighted distance, and give 1.46 eV to phonons, so the emission peaks at 2.09 eV. Of that relaxation, 0.40 eV is the correction for the cell's size, mostly for the ions' polarisation beyond it. The motion and its forces are only those within the cell. By the forces that set off that motion, the phonons' mean energy is 54 meV, and so the Huang–Rhys factor is 27. That makes the band 0.66 eV wide at half its height in the cold, and 0.75 eV at 300 K. The two states' parabolas cross 0.74 eV up, which is the classical barrier to capture without light. Any error in HSE06's gap passes into these energies. This capture is at the level (0/−1), 3.55 eV above the valence-band top and 1.94 eV below the conduction-band bottom. That isn't among the levels above, since the state at a charge of 0 misses being stable by 0.23 eV where it comes nearest. In that state, with one unpaired electron and 45% of the atoms' spin on one Ge, it has 3 Ge at 2.51 to 3.11 Å, 4 Ca at 2.68 to 3.49 Å and 4 O at 2.96 to 3.04 Å, where O had 1 Ge at 1.71 Å, 2 Ca at 2.30 to 2.35 Å and 2 O at 2.85 to 2.98 Å, and lies 1.1 Å off the site, and 2 O atoms have moved 0.6 to 0.8 Å off their sites.", "The levels on the other sites are only for information, and are from r²SCAN's energies in the first supercell, counted from HSE06's valence-band top. On O1 it costs 0.06 eV more in mid-gap, and has (+1/−1) at 3.95 eV. On O5 it costs 0.83 eV more in mid-gap, and has (+1/−1) at 3.43 eV.", "HSE06 often makes so wide a gap too narrow, by a few tenths of an eV or, in the widest, by over 2 eV, so levels may lie further from one edge or both than is given, and one just inside the true gap may be missed.", "The remaining notes are on the crystal's structure and ground state.", "The crystal lies 12 meV per atom above another structure of this formula, one from the Materials Project in space group I4_1/a."]}, "run_times": {"this_property": ["Our DFT code, r²SCAN single point (30 atoms, 24 k-points): 8 s on 16 vCPUs (AMD EPYC).", "Our DFT code, HSE06 single point with band energies (30 atoms, 18 k-points, bands at 6 k-points): 3.8 min on 16 vCPUs (AMD EPYC).", "Our DFT code, r²SCAN single point with band energies (30 atoms, 48 k-points, bands at 4 k-points): 12 s on 16 vCPUs (AMD EPYC).", "Our DFT code, r²SCAN DFPT Γ-point phonons, permittivity and Born charges with their ground state (30 atoms, 24 k-points, further k-points of its own for the field's response): 2.0 min on 16 vCPUs (AMD EPYC).", "pydefect, finite-size charge corrections, 37 runs: 1 to 4 s each on 4 vCPUs (AMD EPYC), summing to 57 s.", "Its runs, timed or not, include those on the perfect crystal, and the semilocal search for the defect's structures."]}}